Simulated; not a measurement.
{"formula": "MgZn3S4", "space_group": "P-43m", "property": "point defect", "of": {"defect": "Mg on Zn's site"}, "method": {"name": "r²SCAN supercell at one k-point, searched from several starting structures in PBEsol, corrected for its size, and set against HSE06's band edges", "program": "VASP 6.6.1, with our DFT code for the band edges and the permittivity, and pydefect 0.10.1 for the correction", "known_error": "This sort of defect wasn't checked systematically, but donors' levels deeper than 0.1 eV were 0.4 eV from measured ones on average, and anion vacancies' 0.6 eV; formation energies were 0.5 eV off for Schottky and Frenkel pairs, nearly all in halides, and a like calculation of neutral oxygen vacancies was 0.8 eV off."}, "notes": ["An electron that might trap itself beside it wasn't sought. Only the nearest neighbours are listed, so longer bonds may be left out. HSE06 often makes so wide a gap too narrow, by a few tenths of an eV or, in the widest, by over 2 eV, so levels may lie further from one edge or both than is given, and one just inside the true gap may be missed. The edges' error also passes into the formation energies of charged states, and of those with a shallow or localised carrier.", "The remaining notes are on the crystal's structure and ground state.", "The gap in r²SCAN is typically 20 to 30% too narrow, by our tests."], "caution": "Some of these results are doubtful; see the notes after them.", "values": {"host_band_gap_eV": 3.57, "stable_charges": [0], "transition_levels": [], "formation_energy_with_fermi_level_at_valence_band_top_eV": {"0": 0.07}, "formation_energy_with_fermi_level_in_mid_gap_eV": 0.07, "growth_for_these_energies": {"favours_the_defect": "most", "chemical_potentials_from_elements_at_0_K_eV": {"Mg": -1.39, "Zn": 0.0}, "in_equilibrium_with": ["the phases into which the crystal would decompose, in its place", "solid MgS from the Materials Project", "solid ZnS from the Materials Project"]}}, "structure": {"cell": {"a": 5.458}, "sites": [["Mg", "1a", 0, 0, 0], ["Zn", "3c", 0, 0.5, 0.5], ["S", "4e", 0.2562, 0.2562, 0.2562]], "relaxed_in": "r²SCAN", "starting_structure": "a calculated one from the Materials Project"}, "ground_state": {"method": "r²SCAN", "program": "our DFT code", "energy_above_hull_meV_per_atom": 19, "magnetic_order": "none"}, "notes_on_the_results": {"notes": ["Charges from +2 to −2 were calculated, in a supercell of 48 atoms whose images lie 9.5 Å apart. There, at one mean-value k-point, away from Γ, VASP relaxed 15 defect structures with PBEsol, and then, with r²SCAN, the best at each charge that the defect held. A relaxation stops, often at its first step in the second functional, once it is predicted to gain under 4 meV more in the first or 8 meV in the second, and that gain is counted. One that runs out of steps may have up to 50 meV left. The size correction (after Kumagai and Oba) uses a static permittivity of 8.0.", "Aligned by the mean electrostatic potential, HSE06's valence-band top lies 0.46 eV below r²SCAN's, and its conduction-band bottom 0.17 eV above r²SCAN's, whose gap is 2.94 eV with the supercell's settings. Unless it is said below, a deep level stays put while those edges move, so its depth changes by that edge's shift.", "The defect is neutral at every Fermi level, with no level in the gap.", "At a charge of 0, it has 4 S at 2.42 Å, where Zn had 4 S at 2.34 Å.", "These energies put the crystal 19 meV per atom above its competing phases of other formulas, which is within the functional's error, so it is taken as level with them, which narrows the chemical potentials' range or fixes them.", "With the Fermi level at the valence-band top, the formation energy is 1.38 eV at a charge of +2, 4.78 eV at −1 and 8.50 eV at −2. By these runs those charges are never stable, and in a larger cell the defect may not keep them."]}, "run_times": {"this_property": ["Our DFT code, r²SCAN single point (8 atoms, 54 k-points): 6 s on 4 vCPUs (AMD EPYC).", "Our DFT code, HSE06 single point with band energies (8 atoms, 54 k-points, bands at 1 k-point): 13 s on 16 vCPUs (AMD EPYC).", "Our DFT code, r²SCAN single point with band energies (8 atoms, 108 k-points, bands at 4 k-points): 4 s on 4 vCPUs (AMD EPYC).", "Our DFT code, r²SCAN DFPT Γ-point phonons, permittivity and Born charges with their ground state (8 atoms, 5×5×5 k-mesh, further k-points of its own for the field's response): 27 s on 16 vCPUs (Intel Xeon).", "pydefect, finite-size charge corrections, 19 runs: 2 to 3 s each on 4 vCPUs (Intel Xeon), summing to 39 s.", "Its runs, timed or not, include those on the perfect crystal, and any on an element, but not those behind its hull of competing phases."]}}